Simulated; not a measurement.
{"step": "a step that breaks Si6–H238, O119–H240 and Hf174–Cl239 and forms Si6–Cl239, Hf169–Cl239, Hf169–H240 and H238–H240, which the search gave in place of Si–H + HCl → Si–Cl + H₂", "site": "a dangling bond on Si, backed by three Si", "place": "0.7 Å into the Si from interface 2, the lower (001) face of Si under HfO₂", "stack": "HfO₂ on Si(001)", "model": "The clean cell has 237 atoms and is 10.9 × 10.9 Å in the plane. It repeats 17 Å of Si and 14 Å of amorphous HfO₂, with no vacuum. The cell is a periodic stack of 17 Å of Si(001), at its own r²SCAN lattice in the plane, and 14 Å of amorphous HfO₂, of about 10.0 g/cm³. The channel's two faces have 24 Si–O and 4 Si–H bonds, and 2 Si–Si between their own atoms. The film has just enough oxygen to close every shell. The learned potentials NEP89 and PET-MAD melted the film and cooled it over about 160 ps, with restraints that kept the faces' chosen bonds, the layers and a small dipole, and kept it from crystallising. It was chosen from several such quenches for a clean gap and a weak field in the channel, in r²SCAN. r²SCAN made and undid 24 defects in it, to let it settle, and relaxed its atoms and its period. A real interface has many local structures, and this is only one model.", "method": "Plane-wave PAW DFT in our DFT code, with waves that fade out about a cutoff of 510 eV and end at 561, the one k-point (¼, ¼, ¼) and 0.01 eV of Gaussian smearing. A model of springs sketched routes for this step, with its possible partners and the sides from which they meet. PET-MAD and another learned potential followed those, and proposed 5 routes. The meta-GGA r²SCAN took a single point at each one's top, and relaxed the ends of each, with all atoms free in a fixed lattice. It ran a climbing-image nudged elastic band of five inner images on 2 of them, and the one with about the lowest top is given, with a preference for the named bonds and for low ends. The screened hybrid HSE06 then relaxed that route's ends and band again. The values in the double range-separated hybrid HISS are single points on HSE06's structures. The values in r²SCAN+rVV10 and the GGA RPBE are single points on r²SCAN's structures. The periodic images of each stage's fitted dipole are removed by this study's own model of layered dielectrics. Every functional's start, top and end were solved with a search for lower electronic states. This is one step at one site of one model, and another mechanism can be lower. The energies have no vibrations, tunnelling or temperature.", "known_errors": "Against 10 measured activation energies of H₂'s reaction with dangling bonds and of the H's loss, with zero-point terms, HSE06 was 0.35 eV off on average (16% of their size). That missed our marks, but beat predicting no change between like cases. The others' mean misses were: HISS 0.36 eV (17%), r²SCAN 0.39 eV (18%). At the Si and Ge of a channel, its barriers counted from H₂ in the gas were on average 0.33 eV too low (21%), and its energies to free an H atom 0.48 eV too high (18%). Some of the measured barriers count from H₂ dissolved in the oxide, which could move that first error by 0.1 eV (6%) either way. Those are all in Si, SiGe, SiC or SiO₂, and no other material's, passivant's or step's energy was checked. In 162 cases drawn at random, a wider search from another seed found a top over 0.1 eV lower in r²SCAN for 11, by up to 1.05 eV (65% of its barrier). In 124 cases, VASP's r²SCAN barrier on the same structures differed by 0.01 eV on average (0.9%). A site alone was relaxed once from the clean stack's structure, with no search for lower forms. ", "notes": ["The path was begun for the named step, so a more direct one between these ends can be much lower.", "In HSE06 and r²SCAN the step between the relaxed ends differs from its name, as O119–H240 also breaks and Cl239–H240 is parted at both ends."], "conventions": "The reaction energy is the end's less the start's. Each is this route's own local minimum, with the reactants or the products side by side, and their lowest form can lie well under it. Atoms keep their numbers in the clean stack, but for added ones and the site's own H, which follow those, and z runs across the layers. Each near atom is given in one periodic image, so a bond may cross the cell's edge. An IAO charge is an atom's charge in our DFT code's intrinsic atomic orbitals.", "bonds_in_HSE06": {"broken": ["Si6–H238", "O119–H240", "Hf174–Cl239"], "formed": ["Si6–Cl239", "Hf169–Cl239", "Hf169–H240", "H238–H240"]}, "barrier_eV": {"HSE06": 1.6, "HISS": 1.72, "r²SCAN": 1.48, "r²SCAN+rVV10": 1.49, "RPBE": 1.41}, "reverse_barrier_eV": {"HSE06": 1.73, "HISS": 1.86, "r²SCAN": 1.64, "r²SCAN+rVV10": 1.64, "RPBE": 1.58}, "reaction_energy_eV": {"HSE06": -0.14, "HISS": -0.14, "r²SCAN": -0.16, "r²SCAN+rVV10": -0.14, "RPBE": -0.17}, "eV over the neutral passivated site alone and HCl in the gas": {"start": {"HSE06": -0.1, "HISS": -0.21, "r²SCAN": -0.34, "r²SCAN+rVV10": -0.69, "RPBE": 0.58}, "top": {"HSE06": 1.49, "HISS": 1.51, "r²SCAN": 1.14, "r²SCAN+rVV10": 0.8, "RPBE": 1.98}, "end": {"HSE06": -0.24, "HISS": -0.35, "r²SCAN": -0.5, "r²SCAN+rVV10": -0.83, "RPBE": 0.41}}, "eV over the neutral passivated site alone and H₂ in the gas": {"start": {"HSE06": 0.59, "HISS": 0.56, "r²SCAN": 0.54, "r²SCAN+rVV10": 0.39, "RPBE": 0.92}, "top": {"HSE06": 2.18, "HISS": 2.28, "r²SCAN": 2.02, "r²SCAN+rVV10": 1.88, "RPBE": 2.33}, "end": {"HSE06": 0.45, "HISS": 0.43, "r²SCAN": 0.37, "r²SCAN+rVV10": 0.25, "RPBE": 0.75}}, "reaction_energy_between_the_separated_parts_eV": {"HSE06": -0.69, "HISS": -0.77, "r²SCAN": -0.87, "r²SCAN+rVV10": -1.08, "RPBE": -0.34}, "agreement_of_the_functionals": {"spread_of_the_barrier": "0.31 eV, or 19% of HSE06's barrier", "all_give_the_reaction_energy_one_sign": true}, "paths": {"HSE06": {"distance_along_it_angstrom": [0.0, 1.61, 3.23, 4.79, 6.62, 9.08, 9.1], "uncorrected_energy_eV": [0.0, 0.77, 0.89, 1.6, 0.48, -0.13, -0.13], "lengths_angstrom": {"Si6–H238": [1.54, 1.54, 1.56, 2.01, 2.63, 3.14, 3.14], "Si6–Cl239": [3.1, 3.19, 3.42, 3.11, 2.14, 2.14, 2.14], "O119–H240": [1.0, 2.28, 3.62, 4.2, 5.02, 5.75, 5.75], "Hf169–Cl239": [3.96, 4.17, 4.16, 3.99, 3.57, 2.78, 2.78], "Hf169–H240": [4.33, 3.33, 3.13, 2.64, 2.15, 2.27, 2.26], "Hf174–Cl239": [2.73, 3.28, 2.88, 2.75, 3.54, 3.82, 3.82], "H238–H240": [3.7, 2.56, 1.44, 0.88, 0.76, 0.77, 0.77], "Cl239–H240": [1.91, 1.29, 1.3, 1.74, 2.17, 2.59, 2.59]}}, "r²SCAN": {"distance_along_it_angstrom": [0.0, 1.32, 3.07, 4.65, 6.23, 7.54, 9.05], "uncorrected_energy_eV": [0.0, 0.7, 0.84, 1.49, 0.49, 0.18, -0.16], "lengths_angstrom": {"Si6–H238": [1.54, 1.54, 1.57, 2.05, 2.57, 2.86, 3.15], "Si6–Cl239": [3.08, 3.14, 3.4, 3.07, 2.16, 2.15, 2.15], "O119–H240": [1.01, 1.99, 3.58, 4.14, 4.86, 5.42, 5.74], "Hf169–Cl239": [3.93, 4.07, 4.15, 3.94, 3.69, 3.18, 2.79], "Hf169–H240": [4.31, 3.55, 3.06, 2.57, 2.15, 2.17, 2.24], "Hf174–Cl239": [2.75, 3.22, 2.89, 2.8, 3.48, 3.58, 3.76], "H238–H240": [3.72, 2.86, 1.43, 0.9, 0.76, 0.75, 0.76], "Cl239–H240": [1.89, 1.3, 1.31, 1.69, 2.16, 2.36, 2.62]}}}, "hydrogen's_vibrations_in_r²SCAN": {"moving_atoms_with_all_others_held": ["H238", "H240"], "harmonic_modes_per_cm": {"start": [653, 686, 705, 1154, 1861, 2774], "top": ["469i", 445, 634, 986, 1196, 2195], "end": [457, 561, 616, 739, 1007, 3967]}, "zero_point_energy_to_add_eV": {"barrier": {"H": -0.147, "D": -0.104}, "reverse_barrier": {"H": -0.117, "D": -0.083}, "reaction_energy": {"H": -0.03, "D": -0.021}}}, "rates": {"about": "Estimates as (kT/h) exp(−barrier/kT), with any zero-point term above, and with no entropy or tunnelling. They are for atoms that already lie as at that end, so the supply of a reactant isn't in them. A barrier under 0.15 eV has none, nor has a path with no top between its ends, or an end that is held or that lies over a dip. The isotope ratio is from the harmonic partition functions of the modes above. An error of 0.1 eV is a factor of 18 at 125 °C, and of 6 at 400 °C.", "forward at 125 °C": {"log10_per_second": {"HSE06": -5.5, "HISS": -7.0, "r²SCAN": -4.0, "r²SCAN+rVV10": -4.1, "RPBE": -3.1}, "spread_in_decades": 3.9, "rate_over_that_with_D_for_every_moving_H": 3.5}, "forward at 400 °C": {"log10_per_second": {"HSE06": 2.3, "HISS": 1.4, "r²SCAN": 3.2, "r²SCAN+rVV10": 3.1, "RPBE": 3.7}, "spread_in_decades": 2.3, "rate_over_that_with_D_for_every_moving_H": 2.2}, "reverse at 125 °C": {"log10_per_second": {"HSE06": -7.5, "HISS": -9.1, "r²SCAN": -6.4, "r²SCAN+rVV10": -6.4, "RPBE": -5.6}, "spread_in_decades": 3.5, "rate_over_that_with_D_for_every_moving_H": 3.3}, "reverse at 400 °C": {"log10_per_second": {"HSE06": 1.1, "HISS": 0.1, "r²SCAN": 1.7, "r²SCAN+rVV10": 1.7, "RPBE": 2.2}, "spread_in_decades": 2.1, "rate_over_that_with_D_for_every_moving_H": 2.3}}, "electrons_in_HSE06": {"gap of Si, eV": 1.13, "start": {"iao_charges": {"H238": -0.17, "Cl239": -0.49, "H240": 0.37, "Si6": 0.14}}, "top": {"iao_charges": {"H238": -0.13, "Cl239": -0.41, "H240": 0.14, "Si6": 0.25}, "localised orbitals over the valence edge of Si": [{"eV": 1.17, "spin": "both", "filling": 0.0, "largest_shares": {"Si6": 0.26, "H238": 0.06, "H240": 0.05}}]}, "end": {"iao_charges": {"H238": 0.11, "Cl239": -0.21, "H240": -0.05, "Si6": 0.22}}}, "ends_in_HSE06": {"start": [{"atom": "H238", "bonds_angstrom": {"Si6": 1.537, "Hf169": 2.315}, "bond_angles_degrees": [149.3]}, {"atom": "Cl239", "bonds_angstrom": {"Hf174": 2.728}}, {"atom": "H240", "bonds_angstrom": {"O119": 1.002}}, {"atom": "Si6", "bonds_angstrom": {"H238": 1.537, "Si13": 2.324, "Si14": 2.364, "Si7": 2.384}, "bond_angles_degrees": [94.8, 104.0, 105.2, 112.1, 112.1, 127.3]}], "end": [{"atom": "H238", "bonds_angstrom": {"H240": 0.766}}, {"atom": "Cl239", "bonds_angstrom": {"Si6": 2.142, "Hf169": 2.782}, "bond_angles_degrees": [110.0]}, {"atom": "H240", "bonds_angstrom": {"H238": 0.766, "Hf169": 2.263}, "bond_angles_degrees": [85.3]}, {"atom": "Si6", "bonds_angstrom": {"Cl239": 2.142, "Si14": 2.303, "Si13": 2.322, "Si7": 2.431}, "bond_angles_degrees": [103.4, 106.3, 107.9, 108.9, 109.7, 120.1]}]}, "near_atoms_in_HSE06_angstrom": {"start": {"H240": [2.44, -1.89, -0.22], "H238": [-0.67, 0.06, 0.29], "Cl239": [1.9, -0.06, -0.12], "Si6": [-0.5, 0.4, 1.78], "Hf169": [-1.68, -1.21, -1.36], "O137": [0.44, 1.97, -1.94], "O225": [-0.26, -0.71, -2.66], "O125": [-2.07, 2.59, 0.17], "O152": [-0.38, -2.84, -1.46], "O158": [-2.6, 0.56, -1.82], "O123": [-2.97, -2.36, -0.01], "Si7": [-2.06, 2.21, 1.74], "Hf147": [-1.52, 2.5, -1.74], "Si13": [-1.35, -1.46, 2.88], "Si14": [1.42, 1.26, 2.85], "Hf174": [2.73, 2.12, -1.54], "O121": [2.46, 3.0, 0.23], "Si5": [-2.48, -2.99, 1.45], "O167": [2.5, -1.95, -2.8], "O119": [2.79, -2.82, -0.1], "Si3": [3.04, 2.44, 1.62], "O155": [4.19, 0.58, -1.66], "O120": [-4.64, 0.14, 0.16], "O118": [4.28, 1.42, 1.3], "Si1": [3.22, -3.19, 1.49], "Si10": [-3.89, 1.34, 2.96], "Si21": [-2.66, -0.12, 4.31], "Si24": [0.19, 2.67, 4.28], "Hf213": [3.52, -3.64, -2.08], "Hf143": [-4.78, 1.21, -1.53], "Si2": [-5.43, 0.31, 1.56], "O175": [4.97, -2.21, -2.1]}, "top, those over 0.1 Å from the start": {"H240": [0.0, 0.0, 0.0], "H238": [-0.84, 0.05, 0.24], "Cl239": [1.74, -0.07, -0.1], "Si6": [-0.34, 0.5, 2.14], "Hf169": [-1.83, -1.23, -1.44], "O137": [0.33, 1.99, -1.97], "O225": [-0.38, -0.67, -2.72], "O125": [-1.99, 2.47, 0.18], "O152": [-0.48, -2.79, -1.55], "O158": [-2.74, 0.57, -1.92], "O123": [-2.74, -2.09, 0.2], "Hf147": [-1.64, 2.51, -1.78], "Si13": [-1.17, -1.46, 3.02], "Si14": [1.62, 1.34, 3.02], "Hf174": [2.59, 2.11, -1.56], "Si5": [-2.31, -2.89, 1.55], "O167": [2.38, -1.94, -2.83], "O119": [2.81, -3.12, -0.14], "Si3": [3.13, 2.48, 1.63], "O155": [4.04, 0.54, -1.64], "Si1": [3.3, -3.25, 1.39], "Si21": [-2.56, -0.1, 4.35], "Si24": [0.26, 2.72, 4.35], "Hf213": [3.34, -3.59, -1.99], "Hf143": [-4.92, 1.2, -1.53], "O175": [4.87, -2.22, -2.14]}, "end, those over 0.1 Å from the start": {"H240": [-2.14, -0.17, 0.58], "H238": [-2.87, -0.11, 0.34], "Cl239": [0.4, -0.29, 0.1], "Si6": [-0.26, 0.35, 2.03], "Hf169": [-1.76, -1.18, -1.4], "O225": [-0.4, -0.67, -2.76], "O125": [-1.92, 2.43, 0.17], "O152": [-0.5, -2.8, -1.53], "O158": [-2.72, 0.6, -1.95], "O123": [-3.04, -2.46, -0.03], "Si7": [-1.91, 2.12, 1.76], "Si13": [-1.29, -1.54, 2.9], "Si14": [1.58, 1.25, 3.09], "Hf174": [2.64, 2.27, -1.64], "O121": [2.34, 2.76, 0.27], "O167": [2.38, -1.85, -2.8], "O119": [2.81, -2.99, -0.12], "O155": [3.97, 0.63, -1.57], "O118": [4.25, 1.29, 1.31], "Si1": [3.25, -3.25, 1.4], "Si10": [-3.81, 1.26, 2.92], "Hf213": [3.39, -3.51, -1.97], "Hf143": [-4.95, 1.29, -1.52], "O175": [4.89, -2.13, -2.12]}}, "other_routes_in_r²SCAN": ["Its top lies 0.00 eV over the given one's, and in it O225–H240 also breaks and Cl239–H240 doesn't change as named."], "run_times": ["r²SCAN relaxation in our DFT code (237 atoms): 120 s on 16 vCPUs (AMD EPYC).", "r²SCAN single point with a search for lower states in our DFT code, 5 runs (237 to 239 atoms): 243 to 977 s each on 16 vCPUs (AMD EPYC, AMD EPYC 9755, Intel Xeon, Intel Xeon 6975P-C).", "sketches of the reaction's routes from a model of springs: 5 s on 2 vCPUs (AMD EPYC).", "searches for saddles and their ends with a learned potential, and not DFT (239 atoms): 55 s on one shared H100.", "r²SCAN single point in our DFT code, 5 runs (239 atoms): 81 to 123 s each on 16 vCPUs (AMD EPYC 9755, Intel Xeon).", "r²SCAN relaxation of a reaction's end in our DFT code, 11 runs (237 to 239 atoms): 130 to 1,039 s each on 16 vCPUs (AMD EPYC, Intel Xeon, Intel Xeon 6975P-C).", "search of the reaction's routes with the learned potential PET-MAD (239 atoms): 1,020 s on 16 vCPUs (AMD EPYC).", "r²SCAN elastic band in our DFT code, 2 runs (239 atoms): 2,097 to 3,051 s each on 16 vCPUs (AMD EPYC, Intel Xeon).", "HSE06 relaxation in our DFT code (237 atoms): 712 s on 16 vCPUs (AMD EPYC).", "HSE06 single point with a search for lower states in our DFT code (237 atoms): 1,194 s on 32 vCPUs (AMD EPYC).", "HSE06 relaxation of a reaction's end in our DFT code, 3 runs (237 to 239 atoms): 914 to 1,134 s each on 16 vCPUs (Intel Xeon 6975P-C).", "HSE06 elastic band in our DFT code (239 atoms): 10,870 s on 32 vCPUs (Intel Xeon).", "HSE06 single point with a search for lower states in our DFT code, 4 runs (237 to 239 atoms): 62 to 63 s each on one H100.", "HISS single point with a search for lower states in our DFT code, 3 runs (239 atoms): 79 to 81 s each on one H100.", "HISS single point with a search for lower states in our DFT code, 2 runs (237 atoms): 1,365 to 2,118 s each on 32 vCPUs (AMD EPYC).", "RPBE single point with a search for lower states in our DFT code, 5 runs (237 to 239 atoms): 215 to 477 s each on 16 vCPUs (AMD EPYC, Intel Xeon, Intel Xeon 6975P-C).", "r²SCAN+rVV10 single point with a search for lower states in our DFT code, 5 runs (237 to 239 atoms): 201 to 342 s each on 16 vCPUs (AMD EPYC, AMD EPYC 9755, Intel Xeon, Intel Xeon 6975P-C).", "r²SCAN displacements of hydrogen in our DFT code, 3 runs (239 atoms): 418 to 968 s each on 16 vCPUs (AMD EPYC, AMD EPYC 9755, Intel Xeon)."]}